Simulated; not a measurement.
{"formula": "SiS2", "space_group": "Ibam", "property": "self-trapping of a carrier as a small polaron", "of": {"carrier": "electron"}, "method": {"name": "r²SCAN+rVV10 supercell at one k-point, searched from several distortions in PBEsol, with the carrier's self-interaction avoided by taking its energy from an orbital of the distorted, neutral cell and its forces from a run with a twentieth of it, and corrected for the cell's size", "program": "VASP 6.6.1, with our DFT code for the permittivities, and pydefect 0.10.1 for the correction", "known_error": "In 34 cases in oxides and halides, of which only three were free holes, it agreed with measurement on whether a carrier traps itself."}, "notes": ["A starting distortion around a single atom was calculated for Si, and for no other element.", "The remaining notes are on the crystal's structure and ground state.", "The crystal lies 7 meV per atom above another structure of this formula, one from the Materials Project in space group P2_1/c, whose strongest bonds, judged by their lengths, form layers.", "A real form can lie above another if it is made at high pressure or temperature. DFT can also misrank two forms, as r²SCAN puts rutile above anatase, and hcp Co above bcc.", "The gap in r²SCAN+rVV10 is typically 20 to 30% too narrow, by our tests."], "structure": {"cell": {"a": 5.537, "b": 9.543, "c": 5.524}, "sites": [["Si", "4a", 0, 0, 0.25], ["S", "8j", 0.211, 0.1184, 0]], "relaxed_in": "r²SCAN+rVV10", "starting_structure": "a measured one from the Crystallography Open Database"}, "values": {"trapping_energy_eV": 0.0}, "ground_state": {"method": "r²SCAN+rVV10", "program": "our DFT code", "energy_above_hull_meV_per_atom": 7, "magnetic_order": "none"}, "notes_on_the_results": {"notes": ["The supercell has 48 atoms, and its images lie 11.0 Å apart. In that cell, at one mean-value k-point, away from Γ, VASP relaxed two starting distortions with PBEsol, and then with r²SCAN+rVV10 the lowest that stayed localised. In r²SCAN+rVV10, at that k-point, the undistorted cell's lowest empty orbital is 55% on Si and 45% on S, counting only what lies within spheres about the atoms, which would miss much of it if it is s-like. The electron's level is the energy of the lowest empty orbital of the distorted, neutral cell.", "A localised electron is only metastable, and costs 0.15 eV more than a free one at the conduction-band bottom. So the trapping energy is given as 0. Its level lies 1.14 eV below that edge, and the distortion costs 1.29 eV.", "35% of its orbital is on one Si, with 56% in all on four S nearby. The Si's 4 bonds to S, of 2.13 Å, lengthen by between 0.07 and 0.21 Å. The Si moves 0.31 Å relative to those neighbours.", "These energies already include pydefect's correction for the cell's small size, mostly for the ions' polarisation beyond it. It lowers the electron's energy by 0.10 eV and deepens its level by 0.20 eV, but those parts depend on the supercell, and only the totals belong to the crystal. The correction uses a high-frequency permittivity of 3.4 to 4.8 by axis, and a static permittivity of 3.7 to 7.7 by axis."]}, "run_times": {"this_property": ["Our DFT code, r²SCAN single point, 2 runs (6 atoms): 6 s (72 k-points) and 8 s (245 k-points) on 4 vCPUs (AMD EPYC).", "Our DFT code, r²SCAN single point with band energies, 2 runs (6 atoms, 72 k-points): 6 s (bands at 18 k-points) and 11 s (bands at 97 k-points) on 4 vCPUs (AMD EPYC).", "Our DFT code, r²SCAN DFPT Γ-point phonons, permittivity and Born charges with their ground state (6 atoms, 72 k-points, further k-points of its own for the field's response): 10 s on 16 vCPUs (AMD EPYC).", "pydefect, finite-size charge corrections, 3 runs: 3 to 4 s each on 4 vCPUs (AMD EPYC), summing to 10 s."]}}